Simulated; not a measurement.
{"formula": "Zr4Mo2Sn3C3", "space_group": "C2/c", "property": "Bader charges", "method": {"name": "r²SCAN, with Bader's analysis of the density", "program": "our DFT code", "known_error": "In our tests on over 100 crystals, our DFT code's and VASP's mean charges of an element differed by 0.01 e in the median, and by about 0.3 e at most, in perchlorates, where our DFT code's match a calculation with all the electrons."}, "notes": ["A Bader charge is not an oxidation state: in a salt it's usually smaller, and in an alloy it also counts how the atoms share the space.", "Our own script averages the atoms' charges, and gives any maximum of the density on a bond between two like atoms of a non-metal or metalloid to those atoms.", "Electrons between the atoms, as in an electride, count as an atom's unless the density has a maximum there.", "The values leave out spin–orbit coupling.", "The remaining notes are on the crystal's structure and ground state.", "r²SCAN puts grey tin, the reference for Sn, about 0.1 eV per atom too far below white tin, the metal (against the real difference in Mehl et al., arXiv:2010.07168). So a metal's formation energy can be about 0.1 eV too high for each Sn atom, as our fit to measured intermetallics also finds, with a wide scatter. That changes its energy above the hull only where elemental Sn is a competing phase."], "values": {"mean_charges_e": {"Zr": 1.61, "Mo": 0.77, "Sn": -0.77, "C": -1.89}, "mean_basin_volumes_Å3": {"Zr": 13.6, "Mo": 15.6, "Sn": 25.7, "C": 12.7}}, "structure": {"cell": {"a": 9.939, "b": 5.751, "c": 14.454, "beta": 103.4}, "sites": [["Zr", "8f", 0.113, 0.0814, 0.089], ["Zr", "8f", 0.219, 0.0848, 0.4112], ["Mo", "8f", 0.061, 0.4132, 0.924], ["Sn", "4e", 0, 0.8885, 0.25], ["Sn", "8f", 0.1537, 0.4312, 0.2496], ["C", "4c", 0.25, 0.25, 0], ["C", "8f", 0.0814, 0.2559, 0.5]], "relaxed_in": "r²SCAN", "starting_structure": "a calculated one from the Open Quantum Materials Database"}, "ground_state": {"method": "r²SCAN", "program": "our DFT code", "energy_above_hull_meV_per_atom": 76, "magnetic_order": "none"}, "run_times": {"this_property": ["Our DFT code, r²SCAN single point with Bader charges (24 atoms, 243 k-points): 44 s on 16 vCPUs (Intel Xeon)."]}}